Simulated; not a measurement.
{"formula": "TiO(SO4)", "space_group": "Pnma", "property": "phonon spectrum", "method": {"name": "harmonic phonons by finite displacements in r²SCAN", "program": "Our DFT code for the forces and phonopy 4.13 for the interpolation, with our own scripts for the force constants and sums", "known_error": "In our tests of r²SCAN, 11 of 136 crystals with a measured structure had an imaginary mode, and in 7 crystals whose lowest mode was at 20i to 73i cm⁻¹, VASP's lay within 9 cm⁻¹ of it."}, "notes": ["The force constants are from frozen waves at 8 distinct wavevectors, on a superlattice that is at least 10 Å across.", "The LO–TO splitting is from Born charges and ε∞ found by perturbation theory in our DFT code with r²SCAN.", "The optical frequencies at Γ are without the shift of the longitudinal modes.", "The zone's boundary is listed only where a wave doubles the cell.", "The dispersion's lines are in the reciprocal axes of the conventional cell, and run from Γ up to the wave that doubles the primitive cell. A point with * is interpolated, which is least sure for the lowest branches, and can make a real mode imaginary. At ζ = 0 the longitudinal modes have their shift for that direction.", "A negative frequency is an imaginary one.", "Wavevectors q are in the reciprocal axes of the conventional cell.", "The remaining notes are on the crystal's structure and ground state.", "A real form can lie above another if it is made at high pressure or temperature. DFT can also misrank two forms, as r²SCAN puts rutile above anatase, and hcp Co above bcc.", "The gap in r²SCAN is typically 20 to 30% too narrow, by our tests."], "caution": "Some of these results are doubtful; see the notes after them.", "values": {"has_imaginary_modes": true, "most_imaginary_frequency_cm-1": -87, "most_imaginary_at": "q = (1/2, 0, 1/2)", "highest_frequency_cm-1": 1284, "optical_frequencies_at_gamma_cm-1": [-87, -80, 26, 31, 65, 68, 72, 89, 100, 113, 128, 135, 139, 147, 161, 173, 174, 175, 179, 186, 195, 196, 197, 210, 235, 242, 260, 261, 271, 275, 279, 281, 306, 346, 346, 367, 399, 401, 407, 420, 428, 430, 434, 437, 437, 443, 444, 454, 474, 475, 475, 600, 602, 603, 604, 607, 607, 615, 616, 625, 626, 632, 639, 862, 866, 1058, 1058, 1073, 1087, 1098, 1102, 1108, 1112, 1114, 1144, 1149, 1153, 1158, 1196, 1228, 1267], "highest_longitudinal_frequency_at_gamma_cm-1": 1283, "frequencies_at_zone_boundary_cm-1": {"q = (1/2, 0, 1/2)": [-87, -87, -26, -26, 70, 70, 71, 71, 88, 88, 115, 115, 120, 120, 132, 132, 134, 134, 182, 182, 186, 186, 193, 193, 200, 200, 232, 232, 237, 237, 267, 267, 281, 281, 293, 293, 332, 332, 403, 403, 403, 403, 427, 427, 428, 428, 441, 441, 442, 442, 476, 476, 481, 481, 603, 603, 604, 604, 606, 606, 613, 613, 628, 628, 638, 638, 919, 919, 1065, 1065, 1076, 1076, 1102, 1102, 1113, 1113, 1150, 1150, 1152, 1152, 1174, 1174, 1281, 1281], "q = (0, 0, 1/2)": [-86, -86, 21, 21, 56, 56, 69, 69, 79, 79, 118, 118, 125, 125, 133, 133, 142, 142, 168, 168, 172, 172, 206, 206, 209, 209, 210, 210, 252, 252, 262, 262, 276, 276, 281, 281, 353, 353, 402, 402, 415, 415, 427, 427, 428, 428, 439, 439, 443, 443, 476, 476, 478, 478, 600, 600, 602, 602, 605, 605, 616, 616, 626, 626, 640, 640, 918, 918, 1058, 1058, 1081, 1081, 1104, 1104, 1110, 1110, 1150, 1150, 1152, 1152, 1174, 1174, 1281, 1281], "q = (1/2, 0, 0)": [-83, -83, 44, 44, 56, 56, 59, 59, 71, 71, 86, 86, 131, 131, 135, 135, 145, 145, 165, 165, 174, 174, 184, 184, 204, 204, 228, 228, 243, 243, 276, 276, 280, 280, 302, 302, 363, 363, 403, 403, 414, 414, 427, 427, 432, 432, 440, 440, 451, 451, 464, 464, 476, 476, 601, 601, 606, 606, 608, 608, 612, 612, 624, 624, 638, 638, 880, 880, 1064, 1064, 1096, 1096, 1102, 1102, 1114, 1114, 1146, 1146, 1156, 1156, 1197, 1197, 1269, 1269], "q = (0, 1/2, 1/2)": [-17, -17, 82, 82, 94, 94, 104, 104, 124, 124, 128, 128, 131, 131, 162, 162, 171, 171, 196, 196, 196, 196, 203, 203, 204, 204, 216, 216, 267, 267, 271, 271, 289, 289, 298, 298, 302, 302, 337, 337, 408, 408, 419, 419, 432, 432, 433, 433, 461, 461, 466, 466, 605, 605, 606, 606, 609, 609, 617, 617, 623, 623, 636, 636, 774, 774, 795, 795, 1058, 1058, 1088, 1088, 1097, 1097, 1102, 1102, 1121, 1121, 1121, 1121, 1250, 1250, 1258, 1258], "q = (1/2, 1/2, 0)": [39, 39, 39, 39, 106, 106, 106, 106, 127, 127, 127, 127, 155, 155, 155, 155, 186, 186, 186, 186, 196, 196, 196, 196, 227, 227, 227, 227, 265, 265, 265, 265, 291, 291, 291, 291, 319, 319, 319, 319, 412, 412, 412, 412, 430, 430, 430, 430, 471, 471, 471, 471, 604, 604, 604, 604, 615, 615, 615, 615, 629, 629, 629, 629, 801, 801, 801, 801, 1072, 1072, 1072, 1072, 1102, 1102, 1102, 1102, 1115, 1115, 1115, 1115, 1259, 1259, 1259, 1259], "q = (0, 1/2, 0)": [41, 41, 55, 55, 97, 97, 121, 121, 127, 127, 140, 140, 153, 153, 157, 157, 178, 178, 180, 180, 195, 195, 199, 199, 210, 210, 217, 217, 272, 272, 276, 276, 285, 285, 291, 291, 297, 297, 347, 347, 409, 409, 412, 412, 427, 427, 434, 434, 468, 468, 475, 475, 602, 602, 605, 605, 613, 613, 616, 616, 626, 626, 632, 632, 773, 773, 832, 832, 1057, 1057, 1086, 1086, 1097, 1097, 1102, 1102, 1115, 1115, 1117, 1117, 1257, 1257, 1261, 1261], "q = (1/2, 1/2, 1/2)": [58, 58, 58, 58, 98, 98, 98, 98, 121, 121, 121, 121, 147, 147, 147, 147, 188, 188, 188, 188, 195, 195, 195, 195, 217, 217, 217, 217, 273, 273, 273, 273, 292, 292, 292, 292, 318, 318, 318, 318, 415, 415, 415, 415, 431, 431, 431, 431, 463, 463, 463, 463, 602, 602, 602, 602, 616, 616, 616, 616, 630, 630, 630, 630, 785, 785, 785, 785, 1070, 1070, 1070, 1070, 1104, 1104, 1104, 1104, 1119, 1119, 1119, 1119, 1254, 1254, 1254, 1254]}, "dispersion_cm-1": {"(ζ, 0, 0)": {"ζ = 0": [-87, -80, 0, 0, 0, 26, 31, 65, 68, 72, 89, 100, 113, 128, 135, 139, 147, 161, 173, 174, 175, 179, 189, 195, 196, 197, 210, 235, 242, 260, 261, 271, 275, 281, 299, 346, 346, 365, 399, 401, 407, 420, 425, 428, 430, 434, 437, 443, 444, 454, 463, 474, 475, 475, 600, 602, 603, 604, 607, 608, 615, 616, 625, 626, 632, 640, 866, 894, 1058, 1073, 1087, 1098, 1102, 1108, 1112, 1114, 1144, 1149, 1153, 1158, 1196, 1198, 1267, 1271], "ζ = 1/4*": [-86, -81, 15, 22, 42, 55, 62, 62, 68, 72, 77, 90, 123, 126, 130, 140, 149, 156, 163, 167, 173, 180, 190, 197, 202, 206, 216, 221, 242, 246, 272, 273, 276, 287, 303, 316, 359, 365, 401, 405, 406, 421, 422, 430, 431, 432, 438, 442, 445, 455, 461, 471, 475, 475, 600, 602, 604, 605, 607, 609, 614, 615, 619, 629, 634, 640, 870, 890, 1060, 1070, 1090, 1099, 1100, 1106, 1113, 1114, 1145, 1148, 1154, 1158, 1196, 1198, 1267, 1271], "ζ = 1/2": [-83, -83, 44, 44, 56, 56, 59, 59, 71, 71, 86, 86, 131, 131, 135, 135, 145, 145, 165, 165, 174, 174, 184, 184, 204, 204, 228, 228, 243, 243, 276, 276, 280, 280, 302, 302, 363, 363, 403, 403, 414, 414, 427, 427, 432, 432, 440, 440, 451, 451, 464, 464, 476, 476, 601, 601, 606, 606, 608, 608, 612, 612, 624, 624, 638, 638, 880, 880, 1064, 1064, 1096, 1096, 1102, 1102, 1114, 1114, 1146, 1146, 1156, 1156, 1197, 1197, 1269, 1269]}, "(0, ζ, 0)": {"ζ = 0": [-87, -76, 0, 0, 0, 26, 31, 65, 68, 72, 89, 100, 113, 135, 137, 147, 161, 173, 173, 174, 179, 186, 195, 196, 197, 210, 235, 242, 260, 261, 271, 275, 279, 281, 301, 306, 346, 346, 367, 399, 402, 407, 420, 428, 430, 434, 437, 437, 443, 444, 454, 474, 475, 600, 602, 603, 604, 607, 607, 615, 616, 625, 626, 632, 639, 782, 862, 866, 1058, 1058, 1073, 1087, 1098, 1102, 1108, 1112, 1114, 1149, 1153, 1158, 1196, 1228, 1265, 1267], "ζ = 1/4*": [-33, 14, 37, 58, 63, 65, 92, 96, 107, 112, 116, 116, 123, 137, 149, 157, 165, 171, 182, 191, 194, 196, 196, 209, 215, 217, 221, 231, 241, 265, 274, 276, 276, 280, 282, 300, 336, 343, 347, 350, 404, 414, 418, 421, 428, 429, 429, 438, 450, 452, 464, 496, 595, 601, 605, 606, 610, 611, 613, 619, 620, 623, 626, 631, 637, 801, 842, 853, 1057, 1058, 1074, 1086, 1095, 1098, 1103, 1111, 1111, 1132, 1138, 1139, 1235, 1244, 1259, 1266], "ζ = 1/2": [41, 41, 55, 55, 97, 97, 121, 121, 127, 127, 140, 140, 153, 153, 157, 157, 178, 178, 180, 180, 195, 195, 199, 199, 210, 210, 217, 217, 272, 272, 276, 276, 285, 285, 291, 291, 297, 297, 347, 347, 409, 409, 412, 412, 427, 427, 434, 434, 468, 468, 475, 475, 602, 602, 605, 605, 613, 613, 616, 616, 626, 626, 632, 632, 773, 773, 832, 832, 1057, 1057, 1086, 1086, 1097, 1097, 1102, 1102, 1115, 1115, 1117, 1117, 1257, 1257, 1261, 1261]}, "(0, 0, ζ)": {"ζ = 0": [-87, -80, 0, 0, 0, 26, 31, 65, 68, 72, 89, 100, 113, 128, 135, 139, 147, 161, 173, 174, 175, 180, 186, 195, 196, 197, 216, 242, 244, 261, 271, 275, 279, 281, 300, 306, 346, 367, 397, 401, 407, 420, 424, 428, 430, 434, 437, 437, 444, 446, 454, 474, 475, 475, 600, 602, 603, 604, 607, 607, 616, 617, 626, 626, 632, 639, 862, 954, 1058, 1058, 1087, 1098, 1102, 1107, 1112, 1114, 1125, 1144, 1149, 1153, 1158, 1228, 1267, 1283], "ζ = 1/4*": [-85, -84, -34, -30, 48, 62, 70, 70, 79, 82, 87, 111, 116, 118, 134, 142, 146, 148, 158, 161, 171, 186, 196, 200, 202, 207, 214, 233, 244, 263, 266, 270, 274, 277, 296, 300, 329, 376, 396, 400, 406, 422, 423, 427, 432, 432, 439, 439, 440, 444, 470, 475, 475, 475, 600, 601, 602, 604, 604, 607, 616, 618, 621, 623, 639, 643, 883, 944, 1056, 1060, 1082, 1086, 1099, 1109, 1111, 1113, 1146, 1149, 1150, 1153, 1156, 1206, 1272, 1284], "ζ = 5/12*": [-87, -85, -24, 33, 42, 68, 70, 74, 77, 82, 101, 125, 127, 127, 128, 133, 139, 149, 163, 164, 169, 179, 202, 204, 208, 208, 208, 218, 250, 255, 262, 264, 273, 279, 282, 284, 345, 361, 401, 404, 410, 418, 426, 426, 428, 429, 439, 439, 442, 444, 476, 476, 478, 478, 599, 601, 602, 602, 604, 605, 616, 616, 625, 626, 639, 642, 907, 928, 1057, 1060, 1080, 1082, 1102, 1106, 1110, 1111, 1149, 1150, 1152, 1153, 1166, 1183, 1278, 1283], "ζ = 1/2": [-86, -86, 21, 21, 56, 56, 69, 69, 79, 79, 118, 118, 125, 125, 133, 133, 142, 142, 168, 168, 172, 172, 206, 206, 209, 209, 210, 210, 252, 252, 262, 262, 276, 276, 281, 281, 353, 353, 402, 402, 415, 415, 427, 427, 428, 428, 439, 439, 443, 443, 476, 476, 478, 478, 600, 600, 602, 602, 605, 605, 616, 616, 626, 626, 640, 640, 918, 918, 1058, 1058, 1081, 1081, 1104, 1104, 1110, 1110, 1150, 1150, 1152, 1152, 1174, 1174, 1281, 1281]}}, "density_of_states": {"bin_width_cm-1": 100, "percent_of_modes": [8, 17, 15, 5, 15, 2, 14, 1, 2, 0, 6, 9, 4], "percent_imaginary": 2.1}, "mean_frequency_cm-1": null, "zero_point_energy_meV_per_atom": null, "vibrational_entropy_J_per_K_mol_atoms": null, "isochoric_heat_capacity_J_per_K_mol_atoms": null}, "structure": {"cell": {"a": 11.115, "b": 5.254, "c": 6.585}, "sites": [["Ti", "4c", 0.0563, 0.25, 0.1564], ["S", "4c", 0.3449, 0.25, 0.9768], ["O", "4a", 0, 0, 0], ["O", "4c", 0.2146, 0.25, 0.0205], ["O", "4c", 0.4081, 0.25, 0.1741], ["O", "8d", 0.1257, 0.5189, 0.3641]], "relaxed_in": "r²SCAN", "starting_structure": "a measured one from the Crystallography Open Database"}, "ground_state": {"method": "r²SCAN", "program": "our DFT code", "energy_above_hull_meV_per_atom": 6, "magnetic_order": "none"}, "notes_on_the_results": {"notes": ["There are imaginary modes at 5 of the 8 wavevectors that were calculated. The lowest calculated mode is 87i cm⁻¹ at q = (1/2, 0, 1/2). It has 95% of its kinetic energy on O. O moves furthest. So the crystal would distort at 0 K, unless zero-point motion prevents it. Heat can make such a structure stable, which harmonic phonons can't show.", "The sums over the modes don't count as values, since they need every mode to be real. With every imaginary mode, which is 2.1% of all, taken as a real one of the same size, the sums over the zone give a mean frequency of 492 cm⁻¹, a zero-point energy of 91.4 meV per atom, and at 298 K an entropy of 18.2 and a heat capacity of 16.3 J/(K·mol of atoms). The lowest gap in the spectrum runs from 954 to 1055 cm⁻¹.", "The remaining notes are on the crystal's structure and ground state.", "Its volume ends 6% larger than in the measured structure from which it began, which is beyond the usual error.", "The crystal lies 6 meV per atom above another structure of this formula, one from the Materials Project in space group C2/c."]}, "run_times": {"this_property": ["Our DFT code, r²SCAN single point (28 atoms, 64 k-points): 42 s on 4 vCPUs (AMD EPYC).", "Our DFT code, r²SCAN single point, 112 runs: from 13 s (28 atoms, 64 k-points) to 56 s (56 atoms, 32 k-points) on 16 vCPUs (AMD EPYC), summing to 58 min.", "Our DFT code, r²SCAN DFPT permittivity and Born charges with their ground state (28 atoms, 48 k-points, further k-points of its own for the field's response): 52 s on 16 vCPUs (AMD EPYC).", "phonopy, phonon spectrum and thermal properties from given force constants (28 atoms): 12 s on 4 vCPUs (Intel Xeon).", "phonopy, phonon density of states from given force constants (28 atoms): 2 s on 4 vCPUs (Intel Xeon).", "phonopy, phonon dispersion from given force constants (28 atoms): 2 s on 4 vCPUs (Intel Xeon).", "Together these used 16 vCPU-hours."]}}